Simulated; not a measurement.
{"formula": "YAl3N4", "space_group": "Cm", "property": "pair of antisites", "of": {"defect": "Al and Y on each other's sites", "charge": 0}, "method": {"name": "r²SCAN supercell, relaxed in a fixed cell", "program": "dft", "known_error": "It wasn't checked against measurement; in seven tests a larger cell changed it by up to 0.34 eV, and may change it by more where the two atoms aren't neighbours or leave their sites."}, "notes": ["Two nearby atoms of unlike elements, from among Al and Y, were exchanged in a supercell of 80 atoms that repeats every 10.1 Å, and all atoms were relaxed in the fixed cell.", "Only the neutral defect was calculated, though in a crystal with a gap a charged one may cost less.", "An element's sites are numbered in the order in which the structure lists them.", "The remaining notes are on the crystal's structure and ground state.", "The gap in r²SCAN is typically 20 to 30% too narrow, by our tests."], "caution": "Some of these results are doubtful; see the notes after them.", "structure": {"cell": {"a": 11.845, "b": 3.27, "c": 5.734, "beta": 118.32}, "sites": [["Y", "2a", 0, 0, 0], ["Al", "2a", 0.236, 0, 0.8851], ["Al", "2a", 0.4981, 0, 0.4855], ["Al", "2a", 0.7509, 0, 0.4139], ["N", "2a", 0.0531, 0, 0.6809], ["N", "2a", 0.3038, 0, 0.2897], ["N", "2a", 0.5733, 0, 0.2668], ["N", "2a", 0.7878, 0, 0.784]], "relaxed_in": "r²SCAN", "starting_structure": "an ordered model of a disordered alloy, made by putting other elements into a structure from the Materials Project or the Crystallography Open Database and relaxing it with the learned potential PET-OMat"}, "values": {"energy_to_exchange_two_nearby_atoms_eV": -1.92}, "ground_state": {"method": "r²SCAN", "program": "dft", "energy_above_hull_meV_per_atom": 276, "magnetic_order": "none"}, "notes_on_the_results": {"notes": ["The cheapest pair is Al1–Y (3.31 Å), whose exchange takes −1.92 eV. Since that is below zero, the crystal is lower with some atoms exchanged than in this order.", "The mean distance to the atoms that were nearest to each site goes from 1.96 to 2.26 Å with Y on Al1's site (4 N) and from 2.16 to 1.89 Å with Al on Y's site (4 N). The distances that shorten by 0.4 Å or more, to under 3.6 Å, are 1 N–Y from 3.95 to 3.47 Å, 1 Al–N from 3.98 to 3.54 Å, 1 N–N from 3.27 to 2.85 Å, 1 N–N from 3.46 to 2.94 Å, 1 N–N from 3.59 to 3.07 Å and 2 N–N from 3.64 to 3.21 Å.", "The crystal's gap in r²SCAN is 2.99 eV, and the swap leaves no level deep in it, and no free electrons or holes.", "A learned potential (PET-OMat) gave DFT its first guesses, and found no other low minimum by pushing the atoms around this pair, leaving aside any in which it goes back. Also relaxed: Al1–Y (3.16 Å), 0.06 eV higher; Al3–Y (3.25 Å), 0.06 eV higher; Al3–Y (3.23 Å), 0.21 eV higher; Al2–Y (3.36 Å), 0.24 eV higher; Al2–Y (3.24 Å), 0.31 eV higher."]}, "run_times": {"this_property": ["The learned potential PET-OMat, relaxations of a supercell with an antisite pair (80 atoms, 6 defect positions): 43 s on 16 vCPUs (AMD EPYC).", "r²SCAN relaxation in a fixed cell, 7 runs (80 atoms, 9 k-points): from 18 s (4 steps) to 32 s (5 steps) on 16 vCPUs (AMD EPYC), summing to 2.8 min.", "r²SCAN single point, 15 runs (80 atoms): from 26 s to 40 s (both of those: 9 k-points, spin-polarised) on 16 vCPUs (AMD EPYC), summing to 8.4 min.", "r²SCAN single point, 2 runs (8 atoms): 7 s (90 k-points) and 8 s (270 k-points) on 4 vCPUs (Intel Xeon 6975P-C).", "Together these used 3.2 vCPU-hours.", "Its runs, timed or not, include those on the perfect crystal."]}}